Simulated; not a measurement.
{"formula": "NaCu(SO4)F", "space_group": "C2/c", "property": "surface energy and band edges", "of": {"face": "(1 1 0)", "termination": "O, with Na at 1.02 Å beneath it as cut"}, "method": {"name": "r²SCAN on a slab, with HSE06 for the band edges that are marked so", "program": "dft", "known_error": "Magnets with a gap are untested, and on ten faces of other crystals ionisation energies were on average 0.8 eV too low in r²SCAN and 0.4 eV off in HSE06, and up to 1.7 and 1.1 too low."}, "notes": ["The slab was started in the crystal's magnetic order, and no other was tried at the face.", "The band edges are the crystal's own, and leave out the face's states in the gap.", "The moments are sizes, for each element's outermost atoms, however deep those lie. Each is within a sphere whose radius is about 0.4 of its atom's shortest bond, so a change in that bond at the face changes the value by that alone.", "The cut isn't flat, but goes round some atoms.", "The cut breaks 16.5 Na–O (2.43 to 2.50 Å) and 5.5 Cu–O (2.41 Å) bonds per nm², for the two new faces together.", "The slab's atoms weren't shaken in DFT, so any distortion that orders the orbitals at the face may have been missed. In our tests with a U on six faces whose ions have a choice of orbitals, shaking lowered two surface energies, by 12 and 23%.", "The slab is bare and stoichiometric. A learned potential (PET-OMat) chose its cut and starting positions, from which r²SCAN relaxed it, with its middle held. A reconstruction may have been missed.", "The remaining notes are on the crystal's structure and ground state.", "r²SCAN can choose the wrong magnetic order, or give one to a crystal that really has none."], "caution": "The crystal's structure or ground state is in some doubt; see the notes after the results.", "structure": {"cell": {"a": 6.784, "b": 8.517, "c": 6.839, "beta": 109.41}, "sites": [["Na", "4e", 0, 0.3508, 0.25], ["Cu", "4a", 0, 0, 0], ["S", "4e", 0, 0.6985, 0.25], ["O", "8f", 0.1148, 0.1982, 0.6453], ["O", "8f", 0.1488, 0.4006, 0.9059], ["F", "4e", 0, 0.0926, 0.25]], "relaxed_in": "r²SCAN", "starting_structure": "a calculated one from the Materials Project", "slab": {"atoms": 64, "thickness_A": 20.5, "surface_cell": {"a": 5.44, "b": 6.84, "gamma": 101.9}}}, "values": {"surface_energy_J_per_m2": 0.38, "ionisation_energy_eV": 7.12, "electron_affinity_eV": 5.47, "ionisation_energy_hse06_eV": 8.6, "electron_affinity_hse06_eV": 4.24, "gap_at_face_eV": 1.29, "filled_surface_states_above_valence_top_eV": 0.35, "tensile_surface_stress_averaged_over_directions_N_per_m": 0.7, "outer_atoms_move_out_from_slab_middle_A": {"O": -0.25}, "moment_within_spheres_of_topmost_atoms_μB": {"Cu": 0.71}, "their_moment_within_spheres_in_the_crystal_μB": {"Cu": 0.72}}, "ground_state": {"method": "r²SCAN", "program": "dft", "energy_above_hull_meV_per_atom": 0, "magnetic_order": "antiferromagnetic"}, "notes_on_the_results": {"notes": ["The remaining notes are on the crystal's structure and ground state.", "Without a U, the gap in r²SCAN of a compound with moments on an open d shell can be several times too narrow."]}, "run_times": {"this_property": ["The learned potential PET-OMat, first guess at the structure, which DFT may not use (16 atoms): 10 s on 4 vCPUs (AMD EPYC).", "The learned potential PET-OMat, screening and relaxations of candidate slabs, 4 runs: from 2.7 min (at most 96 atoms, 1 face) to 14 min (at most 96 atoms, 13 faces) on 16 vCPUs (AMD EPYC), summing to 26 min.", "r²SCAN relaxation in a fixed cell, 6 runs (spin-polarised, cell with vacuum): from 49 s (64 atoms, 6 k-points, 5 steps) to 2.8 min (80 atoms, 6 k-points, 10 steps) on 16 vCPUs (AMD EPYC), summing to 9.7 min.", "r²SCAN single point, 11 runs (spin-polarised): from 8 s (16 atoms, 60 k-points) to 78 s (112 atoms, 6 k-points, cell with vacuum) on 16 vCPUs (AMD EPYC), summing to 6.6 min.", "r²SCAN single point with band energies, 3 runs (spin-polarised, cell with vacuum): from 88 s (64 atoms, 12 k-points, bands at 29 k-points) to 2.8 min (112 atoms, 6 k-points, bands at 17 k-points) on 16 vCPUs (AMD EPYC), summing to 6.9 min.", "r²SCAN single point with band energies (16 atoms, 45 k-points, bands at 1 k-point, spin-polarised): 12 s on 4 vCPUs (AMD EPYC).", "HSE06 single point with band energies (16 atoms, 45 k-points, bands at 4 k-points, spin-polarised): 52 s on 16 vCPUs (AMD EPYC).", "HSE06 single point, 2 runs (spin-polarised, cell with vacuum): 2.3 min (48 atoms, 6 k-points) and 2.6 min (64 atoms, 4 k-points) on 16 vCPUs (AMD EPYC).", "Together these used 15 vCPU-hours.", "These runs were for 3 cuts of its faces together."]}}